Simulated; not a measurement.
{"formula": "PdAg2Ga8", "space_group": "C2/m", "property": "plasma frequency and Fermi velocity", "method": {"name": "r²SCAN", "program": "The DFT code and BoltzTraP2 26.3.1", "known_error": "In our tests on 28 metals, its plasma frequencies missed the measured ones by 13% in the median and were mostly too high, most of all in the magnets Fe and FeSn, at 1.7 and 2.6 times the measured."}, "notes": ["BoltzTraP2 interpolated the bands from 6253 irreducible k-points. The sums over the Fermi surface are at 300 K, without spin–orbit coupling. The plasma frequency is Drude's, unscreened. All electrons are taken to have one mean free path λ, which isn't calculated. Correlations that make electrons heavier are left out."], "structure": {"cell": {"a": 17.097, "b": 4.282, "c": 5.379, "beta": 95.84}, "sites": [["Pd", "2a", 0, 0, 0], ["Ag", "4i", 0.3166, 0, 0.4391], ["Ga", "4i", 0.1301, 0, 0.8076], ["Ga", "4i", 0.1216, 0, 0.3114], ["Ga", "4i", 0.2929, 0, 0.9193], ["Ga", "4i", 0.5114, 0, 0.7348]], "relaxed_in": "r²SCAN", "starting_structure": "a calculated one from the Alexandria database"}, "values": {"plasma_frequency_eV": 5.86, "rms_fermi_velocity_1e5_m_per_s": 8.52, "resistivity_times_mean_free_path_1e-16_ohm_m2": 13.0, "lowest_plasma_frequency_eV": 4.93, "highest_plasma_frequency_eV": 6.59, "resistivity_times_mean_free_path_along_best_axis_1e-16_ohm_m2": 10.6, "resistivity_times_mean_free_path_along_worst_axis_1e-16_ohm_m2": 18.0}, "ground_state": {"method": "r²SCAN", "program": "dft", "energy_above_hull_meV_per_atom": 74, "magnetic_order": "none"}, "notes_on_the_results": {"notes": ["The plasma frequency is 6.59 eV along b, 5.93 at 10° from the normal to the ab plane and 4.93 at 10° from a, with a root mean square of 5.86. On their own k-mesh, these sums have 0.32 states per eV and atom at the Fermi level.", "The resistivity times λ is 10.6 × 10⁻¹⁶ Ω m² along b, 12.4 at 4° from the normal to the ab plane and 18.0 at 4° from a, with a harmonic mean of 13.0."]}, "run_times": {"this_property": ["r²SCAN single point with band energies, 14 runs (11 atoms, 240 k-points): from 10 s (bands at 112 k-points) to 41 s (bands at 1,060 k-points) on 16 vCPUs (AMD EPYC), summing to 6.7 min.", "BoltzTraP2, band interpolation and Boltzmann transport, 4 runs (11 atoms, 8 bands): from 10 s (295 irreducible k-points) to 35 s (2,119 irreducible k-points) on 4 vCPUs (AMD EPYC), summing to 71 s.", "BoltzTraP2, band interpolation and Boltzmann transport (11 atoms, 8 bands, 6,253 irreducible k-points): 2.7 min on 32 vCPUs (AMD EPYC).", "Together these used 3.3 vCPU-hours."]}}